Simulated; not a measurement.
{"formula": "TlRaIO6", "space_group": "P312", "property": "lattice thermal conductivity", "of": {"temperature_K": 600}, "method": {"name": "the phonons' Boltzmann equation with three-phonon, four-phonon and isotope scattering, and wave-like tunnelling between branches, on forces from r²SCAN", "program": "The DFT code, phono3py 4.13 and FourPhonon 1.3, with our own scripts for the force constants", "known_error": "In our test of r²SCAN near 300 K on 7 crystals with such strongly damped phonons, it was typically a factor of 1.4 from the measured value, and mostly too low."}, "notes": ["The crystal is taken as perfectly ordered, and any mixing of its elements on one kind of site, as in a solid solution, would usually lower the conductivity, and greatly if their masses differ widely.", "The conductivity is a mean over directions, for the perfect lattice as it is at 0 K, whether or not that survives to this temperature.", "The force constants were fitted to the forces in 158 randomly displaced supercells, with Born charges found by perturbation theory with r²SCAN.", "The strongest bonds set the cubic forces' share, which says little of a loosely held atom.", "The carriers' medians are weighted by the heat that each mode carries, and that of the free path needn't be the product of the other two. These medians follow whichever modes still carry the heat, so more scattering can raise them.", "Branches are counted from the lowest at each wavevector.", "The phonons' mesh has 1,089 wavevectors, and a listed mode's share of the heat is that of all its equivalent wavevectors together. The modes nearest Γ also stand for the longer waves that the mesh misses, so their shares, and those of the lowest frequencies, depend on the mesh. The four-phonon rates are sampled at random, so the lifetime and share of a mode that is scattered mostly that way can be far off.", "Tunnelling between branches is in the conductivity, and is left out of the shares of the heat and of the medians.", "Ra is taken as one isotope, and the defects that radioactive decay leaves in a real crystal, which lower its conductivity, are left out.", "Wavevectors q are in the reciprocal axes of the conventional cell.", "The vibrations are calculated without spin–orbit coupling, which can shift them with such heavy atoms.", "The remaining notes are on the crystal's structure and ground state.", "Nearly all the compounds of Ra from which the hull is built are copies of like elements' compounds, so a missing competing phase is likelier than usual.", "The gap in r²SCAN is typically 20 to 30% too narrow, by our tests."], "caution": "Some of these results are doubtful; see the notes after them.", "structure": {"cell": {"a": 5.593, "c": 5.794}, "sites": [["Tl", "1a", 0, 0, 0], ["Ra", "1d", "1/3", "2/3", 0.5], ["I", "1e", "2/3", "1/3", 0], ["O", "6l", 0.3819, 0.0691, 0.8091]], "relaxed_in": "r²SCAN", "starting_structure": "a guess, made by putting other elements into another crystal's structure, with its cell estimated from like compounds, by learned potentials and a fit to DFT's volumes"}, "values": {"conductivity_W_per_m_K": 1.0, "conductivity_by_axis_W_per_m_K": {"a": 1.1, "b": 1.1, "c": 0.89}, "isotopically_pure_conductivity_W_per_m_K": 1.0, "conductivity_in_100_nm_grains_W_per_m_K": 0.93, "conductivity_by_axis_within_one_100_nm_grain_W_per_m_K": {"a": 1.0, "b": 1.0, "c": 0.78}, "frequency_below_which_heat_is_carried_in_100_nm_grains_cm-1": {"50%": 37, "90%": 189}, "percent_of_heat_by_the_lowest_three_branches_in_100_nm_grains": 75, "lattice_thermal_diffusivity_mm2_per_s": 0.47, "isochoric_heat_capacity_MJ_per_m3_K": 2.21, "heat_carriers": {"median_free_path_nm": 7.2, "median_speed_km_per_s": 1.9, "median_lifetime_ps": 3.9, "percent_of_heat_capacity_that_carries_half_the_heat": 1.0}, "frequency_below_which_heat_is_carried_cm-1": {"50%": 35, "90%": 177}, "percent_of_heat_by_frequency_cm-1": {"0 to 50": 72, "50 to 100": 12, "100 to 150": 5, "150 to 200": 4, "200 to 250": 1, "250 to 300": 1, "300 to 350": 1, "over 350": 4}, "percent_of_heat_by_branch": {"1": 26, "2": 31, "3": 22, "4": 2, "5": 1, "6": 1, "7 to 27": 18}, "modes_that_carry_the_most_heat": [{"branch": 3, "at": "q = (1/11, 0, 0)", "equivalent_wavevectors": 6, "frequency_cm-1": 29, "speed_km_per_s": 4.5, "lifetime_ps": 11, "percent_of_heat": 7.1}, {"branch": 2, "at": "q = (1/11, 0, 1/9)", "equivalent_wavevectors": 12, "frequency_cm-1": 19, "speed_km_per_s": 2.1, "lifetime_ps": 26, "percent_of_heat": 7.0}, {"branch": 3, "at": "q = (1/11, 0, 1/9)", "equivalent_wavevectors": 12, "frequency_cm-1": 35, "speed_km_per_s": 4.0, "lifetime_ps": 5.4, "percent_of_heat": 5.1}, {"branch": 1, "at": "q = (1/11, 0, 1/9)", "equivalent_wavevectors": 12, "frequency_cm-1": 17, "speed_km_per_s": 2.4, "lifetime_ps": 13, "percent_of_heat": 4.5}, {"branch": 2, "at": "q = (1/11, 0, 0)", "equivalent_wavevectors": 6, "frequency_cm-1": 15, "speed_km_per_s": 2.4, "lifetime_ps": 12, "percent_of_heat": 2.2}, {"branch": 1, "at": "q = (1/11, 0, 0)", "equivalent_wavevectors": 6, "frequency_cm-1": 9, "speed_km_per_s": 1.4, "lifetime_ps": 30, "percent_of_heat": 1.9}, {"branch": 3, "at": "q = (0, 0, 1/9)", "equivalent_wavevectors": 2, "frequency_cm-1": 22, "speed_km_per_s": 3.3, "lifetime_ps": 12, "percent_of_heat": 1.7}, {"branch": 3, "at": "q = (1/11, 0, 2/9)", "equivalent_wavevectors": 12, "frequency_cm-1": 48, "speed_km_per_s": 2.9, "lifetime_ps": 3.8, "percent_of_heat": 1.5}], "heat_capacity_weighted_anharmonic_linewidth_percent_of_frequency": 6.5, "cubic_forces_at_classical_thermal_displacements_percent_of_harmonic": 19, "four_phonon_percent_of_heat_carrying_phonons_scattering": 22, "tunnelling_percent_of_conductivity": 27}, "ground_state": {"method": "r²SCAN", "program": "dft", "energy_above_hull_meV_per_atom": 0, "magnetic_order": "none"}, "notes_on_the_results": {"notes": ["The conductivity would be 24% higher without four-phonon scattering, and unchanged in the relaxation-time approximation.", "Our own correction for the longest sound waves, which phono3py's mesh samples poorly, gives 9% of the conductivity.", "The grains' walls are taken to scatter every phonon. The conductivity in grains includes 0.28 W/(m K) of tunnelling, which was calculated again with the walls' scattering added to the modes' widths. The values by axis within one grain include tunnelling.", "Tunnelling isn't calculated again for the mean values without four-phonon scattering and with one isotope of each element, but is held at 0.28 W/(m K).", "By the fitted force constants, the lowest optical mode at Γ is 61 cm⁻¹, moving the atoms mostly along c, with 37% of its kinetic energy on O, 34% on I and 22% on Tl; and the lowest mode of the waves that double the cell, at L, is 16 cm⁻¹, moving the atoms mostly perpendicular to c, with 47% of its kinetic energy on Ra, 27% on Tl and 16% on O. Under 40 cm⁻¹ the fit can be off by tens of cm⁻¹, and can hide a weak instability. A mode can be low because its atoms are heavy, so these shares needn't show which atom is held most loosely.", "At 600 K its phonons are strongly damped. Heat then also shifts their frequencies, which is left out, and can change the value by a third or more.", "A separate calculation of its harmonic spectrum, by frozen waves, found no imaginary mode at its own wavevectors."]}, "run_times": {"this_property": ["Drawing of randomly displaced supercells: 1 s on 4 vCPUs (Intel Xeon).", "r²SCAN single point, 36 runs (45 atoms): from 19 s to 85 s (both of those: 2×2×2 k-mesh) on 16 vCPUs (Intel Xeon), summing to 20 min.", "r²SCAN single point, 126 runs: from 32 s (27 atoms, 9 k-points) to 2.1 min (36 atoms, 12 k-points) on 4 vCPUs (Intel Xeon), summing to 2.3 h.", "r²SCAN DFPT permittivity and Born charges with their ground state (9 atoms, 5×5×5 k-mesh, 6×6×6 k-mesh for the field's response in a reduced basis, 8×8×8 k-mesh for the sum of the electric susceptibility): 2.0 min on 16 vCPUs (Intel Xeon).", "phono3py and FourPhonon, phonon Boltzmann transport with three-phonon scattering and randomly sampled four-phonon processes, after a fit of force constants to given forces (9 atoms, 1,089 three-phonon q-points): 5.3 min on 16 vCPUs (AMD EPYC).", "Together these used 17 vCPU-hours."]}}